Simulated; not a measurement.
{"formula": "Ba4TeSe3", "space_group": "Pmmm", "property": "lattice thermal conductivity", "of": {"temperature_K": 600}, "method": {"name": "the phonons' Boltzmann equation with three-phonon, four-phonon and isotope scattering, and wave-like tunnelling between branches, on forces from r²SCAN+rVV10", "program": "The DFT code, phono3py 4.13 and FourPhonon 1.3, with our own scripts for the force constants", "known_error": "In our test of r²SCAN near 300 K on 44 crystals that are bonded in three dimensions, it lay typically 13% above single crystals' measured values and 50% above polycrystals', and one in ten was off by a factor of 2."}, "notes": ["Te and Se are ordered here on sites with like surroundings, over which a real sample may mix them at random. The conductivity is the ordered model's. Scattering by disorder is left out, so the disordered alloy's may be several times lower, above all where it mixes unlike masses.", "The conductivity is a mean over directions, for the perfect lattice as it is at 0 K, whether or not that survives to this temperature.", "The force constants were fitted to the forces in 140 randomly displaced supercells, with Born charges found by perturbation theory with r²SCAN.", "The strongest bonds set the cubic forces' share, which says little of a loosely held atom.", "The carriers' medians are weighted by the heat that each mode carries, and that of the free path needn't be the product of the other two. These medians follow whichever modes still carry the heat, so more scattering can raise them.", "Branches are counted from the lowest at each wavevector.", "The phonons' mesh has 1,309 wavevectors, and a listed mode's share of the heat is that of all its equivalent wavevectors together. The modes nearest Γ also stand for the longer waves that the mesh misses, so their shares, and those of the lowest frequencies, depend on the mesh. The four-phonon rates are sampled at random, so the lifetime and share of a mode that is scattered mostly that way can be far off.", "Tunnelling between branches is in the conductivity, and is left out of the shares of the heat and of the medians.", "An element's sites are numbered in the order in which the structure lists them.", "Wavevectors q are in the reciprocal axes of the conventional cell.", "The values leave out spin–orbit coupling.", "The remaining notes are on the crystal's structure and ground state.", "The gap in r²SCAN+rVV10 is typically 20 to 30% too narrow, by our tests.", "With spin–orbit coupling a gap in r²SCAN+rVV10 is usually too narrow, so it needn't be nearer the real one than the gap without."], "structure": {"cell": {"a": 4.738, "b": 6.729, "c": 9.503}, "sites": [["Ba", "1a", 0, 0, 0], ["Ba", "1c", 0, 0, 0.5], ["Ba", "2t", 0.5, 0.5, 0.2625], ["Te", "1e", 0, 0.5, 0], ["Se", "1g", 0, 0.5, 0.5], ["Se", "2s", 0.5, 0, 0.253]], "relaxed_in": "r²SCAN+rVV10", "starting_structure": "a calculated one from the Open Quantum Materials Database"}, "values": {"conductivity_W_per_m_K": 2.2, "conductivity_by_axis_W_per_m_K": {"a": 2.2, "b": 2.2, "c": 2.1}, "isotopically_pure_conductivity_W_per_m_K": 2.2, "conductivity_in_100_nm_grains_W_per_m_K": 1.7, "conductivity_by_axis_within_one_100_nm_grain_W_per_m_K": {"a": 1.8, "b": 1.7, "c": 1.6}, "frequency_below_which_heat_is_carried_in_100_nm_grains_cm-1": {"50%": 51, "90%": 88}, "percent_of_heat_by_the_lowest_three_branches_in_100_nm_grains": 52, "lattice_thermal_diffusivity_mm2_per_s": 2.0, "isochoric_heat_capacity_MJ_per_m3_K": 1.09, "heat_carriers": {"median_free_path_nm": 14, "median_speed_km_per_s": 1.7, "median_lifetime_ps": 7.5, "percent_of_heat_capacity_that_carries_half_the_heat": 3.9}, "frequency_below_which_heat_is_carried_cm-1": {"50%": 44, "90%": 85}, "percent_of_heat_by_frequency_cm-1": {"0 to 10": 8, "10 to 20": 13, "20 to 30": 12, "30 to 40": 12, "40 to 50": 14, "50 to 60": 13, "60 to 70": 9, "70 to 80": 7, "80 to 90": 7, "90 to 100": 3, "over 100": 4}, "percent_of_heat_by_branch": {"1": 32, "2": 17, "3": 13, "4": 7, "5": 4, "6": 4, "7 to 24": 24}, "modes_that_carry_the_most_heat": [{"branch": 1, "at": "q = (0, 1/11, 0)", "equivalent_wavevectors": 2, "frequency_cm-1": 8, "speed_km_per_s": 1.7, "lifetime_ps": 400, "percent_of_heat": 2.1}, {"branch": 2, "at": "q = (0, 1/11, 0)", "equivalent_wavevectors": 2, "frequency_cm-1": 8, "speed_km_per_s": 1.7, "lifetime_ps": 360, "percent_of_heat": 2.0}, {"branch": 1, "at": "q = (1/17, 1/11, 1/7)", "equivalent_wavevectors": 8, "frequency_cm-1": 14, "speed_km_per_s": 1.8, "lifetime_ps": 100, "percent_of_heat": 1.9}, {"branch": 1, "at": "q = (1/17, 0, 0)", "equivalent_wavevectors": 2, "frequency_cm-1": 7, "speed_km_per_s": 1.7, "lifetime_ps": 370, "percent_of_heat": 1.8}, {"branch": 1, "at": "q = (0, 0, 1/7)", "equivalent_wavevectors": 2, "frequency_cm-1": 9, "speed_km_per_s": 1.7, "lifetime_ps": 280, "percent_of_heat": 1.8}, {"branch": 1, "at": "q = (1/17, 0, 1/7)", "equivalent_wavevectors": 4, "frequency_cm-1": 11, "speed_km_per_s": 1.6, "lifetime_ps": 190, "percent_of_heat": 1.7}, {"branch": 2, "at": "q = (1/17, 0, 1/7)", "equivalent_wavevectors": 4, "frequency_cm-1": 11, "speed_km_per_s": 1.8, "lifetime_ps": 120, "percent_of_heat": 1.4}, {"branch": 1, "at": "q = (1/17, 2/11, 1/7)", "equivalent_wavevectors": 8, "frequency_cm-1": 19, "speed_km_per_s": 1.7, "lifetime_ps": 67, "percent_of_heat": 1.0}], "heat_capacity_weighted_anharmonic_linewidth_percent_of_frequency": 3.5, "that_linewidth_without_four_phonon_scattering_percent": 1.4, "cubic_forces_at_classical_thermal_displacements_percent_of_harmonic": 28, "four_phonon_percent_of_heat_carrying_phonons_scattering": 21, "tunnelling_percent_of_conductivity": 8}, "ground_state": {"method": "r²SCAN+rVV10", "program": "dft", "energy_above_hull_meV_per_atom": 19, "magnetic_order": "none"}, "notes_on_the_results": {"notes": ["The conductivity would be 36% higher without four-phonon scattering, and 1% lower in the relaxation-time approximation.", "Our own correction for the longest sound waves, which phono3py's mesh samples poorly, gives 7% of the conductivity.", "The grains' walls are taken to scatter every phonon. The conductivity in grains includes 0.17 W/(m K) of tunnelling, which was calculated again with the walls' scattering added to the modes' widths. The values by axis within one grain include tunnelling.", "Tunnelling isn't calculated again for the mean values without four-phonon scattering and with one isotope of each element, but is held at 0.17 W/(m K).", "By the fitted force constants, the lowest optical mode at Γ is 48 cm⁻¹, moving the atoms mostly along a, with 62% of its kinetic energy on Ba (37% on Ba1 and 20% on Ba3), 19% on Te and 18% on Se (13% on Se2); and the lowest mode of the waves that double the cell, at q = (0, 0, 1/2), is 29 cm⁻¹, moving the atoms mostly along b, with 56% of its kinetic energy on Ba (30% on Ba1 and 25% on Ba3), 29% on Te and 15% on Se (15% on Se2). Under 40 cm⁻¹ the fit can be off by tens of cm⁻¹, and can hide a weak instability. A mode can be low because its atoms are heavy, so these shares needn't show which atom is held most loosely.", "A separate calculation of its harmonic spectrum, by frozen waves, found no imaginary mode at its own wavevectors."]}, "run_times": {"this_property": ["Drawing of randomly displaced supercells: 1 s on 4 vCPUs (Intel Xeon).", "r²SCAN+rVV10 single point, 112 runs: from 7 s (32 atoms, 6 k-points) to 21 s (40 atoms, 12 k-points) on 16 vCPUs, summing to 25 min.", "r²SCAN+rVV10 single point, 32 runs: from 19 s to 28 s (both of those: 24 atoms, 2×2×2 k-mesh) on 4 vCPUs (AMD EPYC), summing to 13 min.", "r²SCAN DFPT permittivity and Born charges with their ground state (8 atoms, 48 k-points, further k-points of its own for the field's response): 33 s on 16 vCPUs (AMD EPYC).", "phono3py and FourPhonon, phonon Boltzmann transport with three-phonon scattering and randomly sampled four-phonon processes, after a fit of force constants to given forces (8 atoms, 1,309 three-phonon q-points): 3.5 min on 16 vCPUs (AMD EPYC).", "Together these used 8.5 vCPU-hours."]}}